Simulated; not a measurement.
{"formula": "Y4Se7S", "space_group": "P1", "property": "electric field gradients and quadrupole couplings", "method": {"name": "r²SCAN", "program": "dft", "known_error": "In our tests on 74 crystals, 83 quadrupole couplings of various elements lay typically 10% from the measured ones, and within 25% four times in five, though small ones can be far off."}, "notes": ["The gradients are for atoms at rest. Vzz is the tensor's principal value of largest size. A coupling is the size of eQVzz/h, for the isotope's tabulated quadrupole moment Q (Stone, IAEA, INDC(NDS)-0833, 2021). A site's number counts its element's sites in the structure's order."], "caution": "The crystal's structure or ground state is in some doubt; see the notes after the results.", "values": {"sites": {"Y1": {"Vzz_1e21_V_per_m2": -2.36, "asymmetry": 0.77}, "Y2": {"Vzz_1e21_V_per_m2": -3.52, "asymmetry": 0.42}, "Y3": {"Vzz_1e21_V_per_m2": -3.44, "asymmetry": 0.28}, "Y4": {"Vzz_1e21_V_per_m2": -3.57, "asymmetry": 0.72}, "Se1": {"Vzz_1e21_V_per_m2": -6.8, "asymmetry": 0.57}, "Se2": {"Vzz_1e21_V_per_m2": 37.8, "asymmetry": 0.05}, "Se3": {"Vzz_1e21_V_per_m2": 42.1, "asymmetry": 0.06}, "Se4": {"Vzz_1e21_V_per_m2": -7.36, "asymmetry": 0.33}, "Se5": {"Vzz_1e21_V_per_m2": -7.24, "asymmetry": 0.41}, "Se6": {"Vzz_1e21_V_per_m2": 41.6, "asymmetry": 0.06}, "Se7": {"Vzz_1e21_V_per_m2": 38.7, "asymmetry": 0.06}, "S": {"Vzz_1e21_V_per_m2": -3.25, "asymmetry": 0.42, "Vzz_axis": "along c (towards a neighbouring Y)", "isotope": "33S", "quadrupole_coupling_size_MHz": 5.45, "highest_NQR_line_MHz": 2.8}}}, "structure": {"cell": {"a": 4.058, "b": 8.234, "c": 8.212, "alpha": 90.2, "beta": 90.03, "gamma": 89.95}, "sites": [["Y", "1a", 0, 0, 0], ["Y", "1a", 0.048, 0.4998, 0.0102], ["Y", "1a", 0.4837, 0.7602, 0.56], ["Y", "1a", 0.5585, 0.2475, 0.5589], ["Se", "1a", 0.0297, 0.5008, 0.6534], ["Se", "1a", 0.0865, 0.2452, 0.2865], ["Se", "1a", 0.4632, 0.0058, 0.2798], ["Se", "1a", 0.5132, 0.753, 0.9127], ["Se", "1a", 0.5291, 0.2503, 0.9126], ["Se", "1a", 0.578, 0.5081, 0.282], ["Se", "1a", 0.9532, 0.7476, 0.2858], ["S", "1a", 0.0103, 0.0001, 0.6514]], "relaxed_in": "r²SCAN", "starting_structure": "a guess, made by putting other elements into another crystal's structure, and relaxing or resizing it with learned potentials"}, "ground_state": {"method": "r²SCAN", "program": "dft", "energy_above_hull_meV_per_atom": 34, "magnetic_order": "none"}, "notes_on_the_results": {"notes": ["By Löwdin's projections, S's p orbital along the axis of Vzz holds 1.65 electrons, and the two across it 1.60 each on average. These counts move charge from anions to cations, so they compare only between sites with like neighbours, and to about 0.03 electron. In our tests an imbalance of under 0.2 electron followed the gradient poorly.", "The remaining notes are on the crystal's structure and ground state.", "In r²SCAN, a gap as narrow as this crystal's is often half the real one, or less."]}, "run_times": {"this_property": ["r²SCAN single point with electric field gradients (12 atoms, 144 k-points): 17 s on 16 vCPUs (AMD EPYC).", "r²SCAN single point (12 atoms, 144 k-points): 29 s on 16 vCPUs (AMD EPYC).", "Together these used 12 vCPU-minutes."]}}